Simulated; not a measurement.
{"property": "adsorption energy", "adsorbate": "TiBr4", "adsorbate_name": "titanium tetrabromide", "adsorbate_formula": "Br4Ti", "surface": "bare α-Al₂O₃(0001)", "series": ["Adsorption of compounds of Ti on bare α-Al₂O₃(0001), changing the ligands", "Adsorption of TiBr4 on bare oxides, changing the oxide", "Adsorption of TiBr4 on α-Al₂O₃(0001), changing how the surface is ended"], "definition": "The energy of the slab with one adsorbate, less those of the relaxed clean slab and the free adsorbate, so that a negative one means binding. It has no zero-point, thermal or spin–orbit term.", "method": "Plane-wave PAW DFT, with a dipole correction and Gaussian smearing of 0.01 eV, extrapolated to none. r²SCAN+rVV10 relaxed the slabs at a cutoff of 570 eV with the Γ point. rev-vdW-DF2, RPBE-D3, HSE06-D3 and ωB97M-V are self-consistent single points on those structures, at 510 eV (570 for ωB97M-V). D3 is the dftd3 library's, with zero damping for RPBE and Becke–Johnson damping for HSE06. The free adsorbate is in a box, at Γ. The DFT code's cutoffs are the middle of a smooth edge, and its single points have its search for lower electronic states. The slab's runs have no spin, and that with the adsorbate was tested for a magnetic state.", "slab": "The slab was cut from the bulk crystal, with 4 Al–O₃–Al layers, of which the lowest is held. Its back is bare and relaxed. Its cell has 56 Al and 84 O, and one adsorbate on one side, which is 0.73 per nm².", "search": "The learned potential PET-MAD with D3 and another learned potential proposed poses from 208 starts and 48 further moves. DFT took a few steps in 8 trials, and went on to relax 3. The search was for the whole molecule, and didn't look for its reactions, whose products may lie much lower. Starts were put in contact, so a barrier may lie between the gas and a structure here.", "known_errors": "Against 25 measured energies of small molecules on bare MgO, TiO₂ and ZnO, r²SCAN+rVV10 passed our check. It missed them by 0.12 eV on average (20% of their mean), always binding too strongly, and changes between like cases by 0.08 eV (23%). The other methods' errors in the energies were 9% in rev-vdW-DF2, 17% in RPBE-D3, 24% in HSE06-D3 and 19% in ωB97M-V. None of those adsorbates had Br or Ti, so this case counts as unchecked. In 76 adsorptions of molecules on silicon and, less often, its oxide and nitride, mostly weak ones, the mean differences from our values corrected to CCSD(T) were 8% (0.05 eV) for r²SCAN+rVV10, 10% for rev-vdW-DF2, 12% for ωB97M-V, 15% for RPBE-D3 and 17% for HSE06-D3. In 70 random cases, two searches that were at least as thorough as this one differed by over 0.05 eV in five (by up to 1.2 eV, or about 50%), and in a sixth only one of them found a minimum with the molecule whole. So a lower structure is missed in a few per cent or more. In 25 cases, 1.3 to 2 times the area moved the energy by 0.02 eV on average (1%), and 0.19 at most. In 27 cases on nine crystalline faces, a slab half as thick again moved it by 0.01 eV on average (1%) and 0.08 at most, but on rutile TiO₂(110) the thickness moved it by up to 0.3 eV (12%).", "doubts": ["Some of these results are doubtful; see the notes after them."], "adsorption_energy_eV": {"r²SCAN+rVV10": -3.29, "rev-vdW-DF2": -2.98, "RPBE-D3": -3.03, "HSE06-D3": -3.74, "ωB97M-V": -3.38}, "agreement": "The 5 functionals agree on the sign. They span 0.76 eV, or 23% of r²SCAN+rVV10's value.", "in_r²SCAN+rVV10": {"geometry": {"about": "A bond here is a distance within 0.4 Å of the sum of two covalent radii, or 0.3 Å with H.", "binding": "Its Ti is bonded to 3 O of the surface; 3 of its Br are each bonded to 1 Al of the surface.", "bonds_to_the_surface": {"adsorbate Ti (which had bonds to 4 Br) to surface O (which had bonds to 3 Al)": {"ang": [1.97, 1.97, 2.19], "bond_index_ICOBI": [0.63, 0.6, 0.36]}, "adsorbate Br (which had bonds to 1 Ti) to surface Al (which had bonds to 3 O)": {"ang": [2.38, 2.39, 2.41], "bond_index_ICOBI": [0.68, 0.67, 0.62]}}, "height_of_its_lowest_Ti_over_the_outermost_Al_and_O_ang": 1.45, "its_most_changed_bonds_free_and_adsorbed_ang": {"Br–Ti": [[2.32, 2.822], [2.321, 2.774], [2.32, 2.632], [2.321, 2.461]]}, "largest_move_in_the_slab_but_for_H_ang": {"Al": 0.44}, "shortest_distance_to_its_periodic_images_ang": 7.83}, "parts_of_the_energy_eV": {"straining_the_slab": 3.25, "straining_the_adsorbate": 5.02, "joining_the_two_in_those_shapes": -11.56}, "rVV10's_term_within_the_whole_eV": -0.67, "bader_charges_e": {"net_on_the_adsorbate's_atoms": -0.45, "at_its_closest_bonds_before_and_after": {"adsorbate Ti (which had bonds to 4 Br)": [1.87, 2.09], "surface O (which had bonds to 3 Al)": [-1.71, -1.55], "adsorbate Br (which had bonds to 1 Ti)": [-0.47, -0.69], "surface Al (which had bonds to 3 O)": [2.55, 2.54]}}, "dipole_of_the_free_adsorbate_debye": 0.0, "shift_of_the_vacuum_level_on_adsorption_eV": 0.52, "vibrations": {"about": "Harmonic and unscaled. The slab is fixed but for atoms bonded to the adsorbate (unless 6.5 or more times as heavy as their partner), so some modes are partly the slab's. The zero-point change is with all of it fixed. The adsorbed list has only modes with over 12% of their kinetic energy on the adsorbate, so it may lack the Ti–O and Al–Br stretching against the surface, in which mostly the slab's lighter atom moves. Modes against the surface are rough, and those under 100 cm⁻¹ aren't listed.", "free_per_cm": [396, 395, 395, 232], "adsorbed_per_cm": [345, 322, 307, 270, 230, 223, 157, 153, 146, 139, 136, 114], "change_of_zero_point_energy_on_adsorption_eV": 0.03}, "other_relaxed_structures": [{"binding": "Its Ti is bonded to 3 O of the surface; 2 of its Br are each bonded to 1 Al of the surface. Within the slab 2 Al–O bonds formed.", "closest_bonds": ["adsorbate Ti (which had bonds to 4 Br) to surface O (which had bonds to 3 Al), 2.00 Å", "adsorbate Ti (which had bonds to 4 Br) to surface O (which had bonds to 3 Al), 2.17 Å"], "energy_from_the_same_zero_eV": -2.79}], "structure": {"about": "In Å, from the slab's nearest atom, with z along the outward normal.", "cell_ang": [[12.576, 0.0, 0.0], [-6.288, 10.891, 0.0], [0.0, 0.0, 28.0]], "adsorbate": ["Ti -1.21 0.60 1.43", "Br -3.60 1.44 2.57", "Br -1.85 -1.60 2.72", "Br 1.28 0.04 2.64", "Br -0.62 2.63 2.71"], "nearest_atoms_of_the_slab": ["O 0.00 0.00 0.00", "O -1.66 1.87 -0.01", "O -2.44 -0.47 -0.03", "Al 1.51 0.95 0.46", "Al -3.30 2.52 0.46", "Al -2.24 -2.19 0.41", "Al -1.37 0.42 -1.46", "O -4.42 1.46 -0.26", "O -0.70 -2.71 -0.14", "O 2.96 0.35 -0.15", "O 1.08 2.51 -0.12", "O -0.84 4.51 -0.08", "Al -0.43 3.00 -0.96", "O 1.95 -2.04 -0.09", "O -3.51 -3.22 -0.09", "Al 0.44 -1.65 -0.98", "O -3.43 4.13 -0.08", "Al -4.03 -0.09 -0.99"]}}, "orbital_levels_from_the_vacuum_eV": {"about": "A thin slab's edges differ from a thick crystal's, and may be those of either face. An empty level within 1.2 eV of the vacuum is left out.", "r²SCAN+rVV10": {"clean_slab_over_the_whole_zone": {"highest_filled": -6.63, "lowest_empty": -1.29}, "free_adsorbate": {"highest_filled": -7.85, "lowest_empty": -4.44}, "with_the_adsorbate_on_the_mesh": {"highest_filled": -6.52, "lowest_empty": -4.99, "shares_of_those_on_the_adsorbate": [0.86, 0.89]}}, "HSE06": {"clean_slab_over_the_whole_zone": {"highest_filled": -7.37}, "free_adsorbate": {"highest_filled": -8.35, "lowest_empty": -4.05}, "with_the_adsorbate_on_the_mesh": {"highest_filled": -7.02, "lowest_empty": -4.53, "shares_of_those_on_the_adsorbate": [0.92, 0.89]}}}, "notes_on_the_results": {"doubts": ["It counts as whole, but has 2 Br–Ti bonds stretched by over 18%, and so has gone part of the way to a reaction."]}, "runs_below": "They are those on the slab with its adsorbate, and any that ran out of memory. The references' had like inputs, and are left out with their warnings. The first steps were stopped after six on purpose, which the DFT code can call a failure.", "run_times": ["relaxations with a learned potential, and not DFT (145 atoms): 30 s on one shared H100.", "search for poses with the learned potential PET-MAD-S 1.6.0 and D3 (145 atoms): 866 s on 16 vCPUs (AMD EPYC).", "r²SCAN+rVV10 first steps from several poses in the DFT code, 2 runs (145 atoms): 207 to 216 s each on 8 vCPUs (AMD EPYC).", "r²SCAN+rVV10 relaxation, 3 runs (145 atoms): 63 to 82 s each on 8 vCPUs (AMD EPYC).", "r²SCAN+rVV10 forces at displaced structures, for vibrations, in the DFT code (145 atoms): 1,506 s on 8 vCPUs (AMD EPYC).", "r²SCAN+rVV10 single point, 2 runs (145 atoms): 120 to 214 s each on 8 vCPUs (AMD EPYC).", "rev-vdW-DF2 and RPBE single points (145 atoms): 38 s on 8 vCPUs (AMD EPYC).", "HSE06 single point (145 atoms): 12 s on one H200.", "ωB97M-V single point (145 atoms): 23 s on one H200."]}